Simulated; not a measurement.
{"formula": "Sr12Ag6In", "space_group": "Im-3", "property": "optical response and colour of a metal", "method": {"name": "r²SCAN", "program": "dft", "known_error": "In our tests on 21 metals, its reflectance near 633 nm missed the measured one by 4 percentage points in the median, but by 19 to 28 in copper, TiN and AuAl₂, and in an earlier test by 38 in VN."}, "notes": ["The spectrum is that of independent particles, without local fields or spin–orbit coupling. The free electrons' damping isn't calculated, but taken as 0.1 eV. The transitions between bands are smeared by 0.1 eV, and their lifetimes, which would smooth peaks and dips, are left out.", "A reflectance is a flat surface's at normal incidence, and the colour is that of its mirror reflection in daylight. They and ε are means over polarisations. The film is free-standing and has that mean ε, and the sunlight is AM1.5G. The sphere is far smaller than the wavelength, and a value for a range is a mean over photon energy. The dip is the lowest clear local minimum from 390 to 750 nm, and its place is only rough.", "r²SCAN puts the filled d bands of Ag too high, so any transitions from them begin too low, in a true metal by some tenths of an eV.", "The lowest plasmon is taken as the first energy at which ε₁ rises through zero with an ε₂ under 2, or under 5 if that zero is sharp. The strongest peak of energy loss can lie far higher."], "values": {"unscreened_plasma_energy_of_free_electrons_eV": 1.76, "lowest_plasmon_eV": 4.6, "interband_onset_eV": null, "width_of_clear_window_above_plasmon_eV": 0.0, "reflectance_percent": {"450 nm": 57, "550 nm": 58, "633 nm": 58, "650 nm": 57}, "permittivity_at_633_nm": {"ε1": -5.9, "ε2": 12}, "dip_in_reflectance": {"wavelength_nm": 700, "reflectance_percent": 55}, "interband_ε2": {"0.5 eV": 82, "0.75 eV": 52, "1 eV": 25, "1.25 eV": 16, "1.5 eV": 14, "2 eV": 11, "3 eV": 4.8, "5 eV": 2.3}, "plasmonic_quality_−ε1/ε2_at_633_nm": 0.5, "colour_CIELAB": {"L*": 81, "a*": 1, "b*": 2, "C*": 2}, "sunlight_absorbed_by_an_opaque_piece_percent": 38, "daylight_through_a_10_nm_film_percent": 42, "absorption_of_a_small_sphere_in_water_um2_per_um3": {"400 to 700 nm": 39, "700 to 1350 nm": 8.5}, "mean_interband_ε2_from_800_to_2500_nm": 35}, "structure": {"cell": {"a": 11.244}, "sites": [["Sr", "24g", 0, 0.1811, 0.2955], ["Ag", "12e", 0.1232, 0, 0.5], ["In", "2a", 0, 0, 0]], "relaxed_in": "r²SCAN", "starting_structure": "a calculated one from the Alexandria database"}, "ground_state": {"method": "r²SCAN", "program": "dft", "energy_above_hull_meV_per_atom": 39, "magnetic_order": "none"}, "notes_on_the_results": {"notes": ["The mean ε₁ first rises through zero at 0.17 eV, but with an ε₂ of 186 that is too damped to count as a plasmon. The lowest zero that is sharp, or has little loss, is the plasmon at 4.60 eV.", "Up to 8 eV, the mean ε₂ of the transitions between bands has a local peak of 2.3 at 5.0 eV. It is already over 1 at 0.3 eV, the lowest energy that is looked at, so no onset is given. It is over 1 at the plasmon, so no clear window, in which it would stay under 1, opens there.", "Between 0.5 and 5 eV, a small sphere of it in water absorbs with its most prominent peak at 3.60 eV, where its cross-section for each volume is 126 μm² per μm³ and ε is −2.4 + 2.6i. The sphere's plasmon needs ε₁ near −3.5 and a small ε₂."]}, "run_times": {"this_property": ["r²SCAN single point with independent-particle optics (19 atoms, 5×5×5 k-mesh, 371 bands, k·p interpolation between the k-points): 4.2 min on 4 vCPUs (Intel Xeon)."]}}